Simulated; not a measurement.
{"formula": "Cs6AuH3F2", "space_group": "C2/m", "property": "electric field gradients and quadrupole couplings", "method": {"name": "r²SCAN+rVV10", "program": "dft", "known_error": "These runs use's own PAW data, which differ from the ground state's."}, "notes": ["The gradients are for atoms at rest. Vzz is the tensor's principal value of largest size. A coupling is the size of eQVzz/h, for the isotope's tabulated quadrupole moment Q (Stone, IAEA, INDC(NDS)-0833, 2021). A site's number counts its element's sites in the structure's order.", "Spin–orbit coupling is left out, which can move the gradients at and beside Au. In our tests it moved some heavy elements' by next to nothing, and Bi's in Bi₂Se₃ by over half.", "Our tests had no ²H.", "The remaining notes are on the crystal's structure and ground state.", "In our tests on compounds of Rh, Ir, Pd, Pt or Au with oxygen or a halogen, the gap in r²SCAN+rVV10 was typically 30 to 50% narrower than HSE06's, which may itself be too wide."], "caution": "Some of these results are doubtful; see the notes after them.", "values": {"sites": {"Cs1": {"Vzz_1e21_V_per_m2": -2.22, "asymmetry": 0.68, "isotope": "133Cs", "quadrupole_coupling_size_MHz": 0.184, "highest_NQR_line_MHz": 0.038}, "Cs2": {"Vzz_1e21_V_per_m2": -2.69, "asymmetry": 0.24, "isotope": "133Cs", "quadrupole_coupling_size_MHz": 0.223, "highest_NQR_line_MHz": 0.048}, "Cs3": {"Vzz_1e21_V_per_m2": -0.84, "asymmetry": 0.85, "isotope": "133Cs", "quadrupole_coupling_size_MHz": 0.07, "highest_NQR_line_MHz": 0.014}, "Au": {"Vzz_1e21_V_per_m2": 2.39, "asymmetry": 0.55, "Vzz_axis": "at 47° to its shortest bond (to Cs)", "isotope": "197Au", "quadrupole_coupling_size_MHz": 31.6, "highest_NQR_line_MHz": 16.6}, "H1": {"Vzz_1e21_V_per_m2": -0.051, "asymmetry": 0.71, "isotope": "2H", "quadrupole_coupling_size_MHz": 0.0035, "highest_NQR_line_MHz": 0.0033}, "H2": {"Vzz_1e21_V_per_m2": 0.022, "asymmetry": 0.7, "isotope": "2H", "quadrupole_coupling_size_MHz": 0.0015, "highest_NQR_line_MHz": 0.0014}, "F": {"Vzz_1e21_V_per_m2": -0.135, "asymmetry": 0.02}}}, "structure": {"cell": {"a": 19.455, "b": 4.409, "c": 9.063, "beta": 103.06}, "sites": [["Cs", "4i", 0.1699, 0, 0.573], ["Cs", "4i", 0.1777, 0, 0.1077], ["Cs", "4i", 0.5088, 0, 0.2873], ["Au", "2a", 0, 0, 0], ["H", "2c", 0, 0, 0.5], ["H", "4i", 0.3374, 0, 0.173], ["F", "4i", 0.3276, 0, 0.6556]], "relaxed_in": "r²SCAN+rVV10", "starting_structure": "a calculated one from the Alexandria database"}, "ground_state": {"method": "r²SCAN+rVV10", "program": "dft", "energy_above_hull_meV_per_atom": 54, "magnetic_order": "none"}, "notes_on_the_results": {"notes": ["By Löwdin's projections in the DFT code, Au's d orbitals hold 9.78 electrons, and dxy + dx²−y² − (dxz + dyz)/2 − dz² is +0.01, with z along the axis of Vzz. These counts move charge from anions to cations, so they compare only between sites with like neighbours, and to about 0.03 electron. A positive imbalance makes Vzz more positive, but uneven p orbitals, which aren't counted, often outweigh it.", "The gradient at Au is less sure than the known error says. Those of linear gold(I) were 11 to 38% too small, and those of square-planar gold(III) up to 1.9 mm/s off, most of all where the measured one is near zero.", "Where the asymmetry is near 1, Vzz's sign and axis say little."]}, "run_times": {"this_property": ["r²SCAN+rVV10 single point with electric field gradients (12 atoms, 108 k-points): 51 s on 4 vCPUs (Intel Xeon).", "r²SCAN+rVV10 single point (12 atoms, 108 k-points): 16 s on 16 vCPUs (Intel Xeon).", "Together these used 7.7 vCPU-minutes."]}}